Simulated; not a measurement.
{"formula": "GdAu", "space_group": "Cmcm", "property": "plasma frequency and Fermi velocity", "method": {"name": "r²SCAN", "program": "The DFT code and BoltzTraP2 26.3.1", "known_error": "In our tests on 28 metals, its plasma frequencies missed the measured ones by 13% in the median and were mostly too high, most of all in the magnets Fe and FeSn, at 1.7 and 2.6 times the measured."}, "notes": ["BoltzTraP2 interpolated the bands from 352 irreducible k-points. The sums over the Fermi surface are at 300 K, without spin–orbit coupling. The plasma frequency is Drude's, unscreened. All electrons are taken to have one mean free path λ, which isn't calculated. Correlations that make electrons heavier are left out.", "These are the figures of the magnetic order that is given, and can change much with that order.", "The remaining notes are on the crystal's structure and ground state.", "r²SCAN can choose the wrong magnetic order in a metal."], "values": {"plasma_frequency_eV": 3.58, "rms_fermi_velocity_1e5_m_per_s": 4.42, "resistivity_times_mean_free_path_1e-16_ohm_m2": 17.7, "lowest_plasma_frequency_eV": 3.42, "highest_plasma_frequency_eV": 3.77, "resistivity_times_mean_free_path_along_best_axis_1e-16_ohm_m2": 15.2, "resistivity_times_mean_free_path_along_worst_axis_1e-16_ohm_m2": 20.6}, "structure": {"cell": {"a": 3.795, "b": 11.088, "c": 4.653}, "sites": [["Gd", "4c", 0, 0.1381, 0.25], ["Au", "4c", 0, 0.4113, 0.25]], "relaxed_in": "r²SCAN", "starting_structure": "a calculated one from the Open Quantum Materials Database"}, "ground_state": {"method": "r²SCAN", "program": "dft", "energy_above_hull_meV_per_atom": 0, "magnetic_order": "antiferromagnetic"}, "notes_on_the_results": {"notes": ["The plasma frequency is 3.77 eV along a, 3.54 along b and 3.42 along c, with a root mean square of 3.58. On their own k-mesh, these sums have 0.61 states per eV and atom at the Fermi level.", "The resistivity times λ is 15.2 × 10⁻¹⁶ Ω m² along a, 18.1 along b and 20.6 along c, with a harmonic mean of 17.7."]}, "run_times": {"this_property": ["r²SCAN single point with band energies, 3 runs (4 atoms, 2,160 k-points, spin-polarised): from 30 s (bands at 136 k-points) to 40 s (bands at 352 k-points) on 16 vCPUs (AMD EPYC), summing to 1.8 min.", "BoltzTraP2, band interpolation and Boltzmann transport, 2 runs (4 atoms, 8 bands): 6 s (136 irreducible k-points) and 7 s (352 irreducible k-points) on 4 vCPUs (Intel Xeon).", "Together these used 29 vCPU-minutes."]}}